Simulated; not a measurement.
{"formula": "Mg8Zn2In", "space_group": "C2/m", "property": "orbital make-up of the electronic states", "method": {"name": "r²SCAN, with Löwdin's projections of the states", "program": "our DFT code", "known_error": "In our tests on 61 crystals, our DFT code and VASP agreed within 0.05 eV on a centre and 1 point on a share nine times in ten, but another choice of orbitals often changes a share by 10 to 60% of itself, and typically moves a centre by 0.1 eV, or by 0.3 for an early metal's d and 0.7 for a metal's p."}, "notes": ["Our DFT code projects the states on free atoms' orbitals, made orthogonal by Löwdin's method, and our own script averages over energy, so counts and shares are approximate.", "A shell's centre is the mean energy of the middle 80% of its filled states, over all its element's atoms, and its marks are the means around their 10% and 90% points. Its count includes its share of the bonds, so a formally empty shell has one too.", "In our tests against measurement (in arXiv:1505.05245 and arXiv:2007.11150), r²SCAN put the d states of Zn and Cd 1.6 to 3.2 eV too high.", "Energies are from the Fermi level, and states are counted down to −17 eV. A shell may have gaps between its marks, so its centre is a mean and needn't be a level. Weight in a distant band can pull a mark far out, and the centre too.", "Densities of states are of both spins, and are converged to about 5%, except beside narrow peaks and in dips. Those at the Fermi level are averaged over about 0.1 eV, so beside a steep edge they take in its tail.", "These states are calculated without spin–orbit coupling, which would split In 5p."], "caution": "Some of these results are doubtful; see the notes after them.", "structure": {"cell": {"a": 7.953, "b": 12.493, "c": 5.041, "beta": 108.42}, "sites": [["Mg", "4g", 0, 0.2367, 0], ["Mg", "4i", 0.3937, 0, 0.1989], ["Mg", "8j", 0.2011, 0.123, 0.5977], ["Zn", "4h", 0, 0.309, 0.5], ["In", "2a", 0, 0, 0]], "relaxed_in": "r²SCAN", "starting_structure": "a calculated one from the Alexandria database"}, "values": {"filled_shells": {"Zn 3d": {"electrons_per_atom": 10.0, "centre_eV": -7.67, "lower_mark_eV": -7.7, "upper_mark_eV": -7.6}, "In 5s": {"electrons_per_atom": 1.7, "centre_eV": -5.69, "lower_mark_eV": -7.6, "upper_mark_eV": -2.0}, "In 5p": {"electrons_per_atom": 3.8, "centre_eV": -2.47, "lower_mark_eV": -4.8, "upper_mark_eV": -0.6}}, "states_at_the_fermi_level_per_eV_per_atom": 0.4, "mean_states_per_eV_per_atom_in_ranges_from_the_fermi_level": {"−1.5 to 0 eV": 0.36, "−0.3 to 0 eV": 0.37, "0 to 0.3 eV": 0.39, "0 to 1.5 eV": 0.36}, "shares_at_the_fermi_level_percent": {"In 5p": 12, "In 5s": 2, "the rest": 86}, "states_at_the_fermi_level_per_eV_per_atom_of_its_element": {"Zn 3d": 0.005, "In 5s": 0.074, "In 5p": 0.54}}, "ground_state": {"method": "r²SCAN", "program": "our DFT code", "energy_above_hull_meV_per_atom": 68, "magnetic_order": "none"}, "notes_on_the_results": {"notes": ["Within 1.5 eV of the Fermi level the density of states, per eV and atom and averaged over about 0.1 eV, is highest (0.41) at +0.15 eV. Within 1.5 eV of the Fermi level it is lowest (0.31) at +0.60 eV.", "The rest of the states lies in shells that aren't named, such as most elements' outer s, or in no orbital, as between the atoms. At the Fermi level it is so large that the named shells are a poor description. Most metals' empty p shells aren't projected on, so their neighbours' counts and shares take in part of that weight."]}, "run_times": {"this_property": ["Our DFT code, r²SCAN single point with density of states (11 atoms, 288 k-points, 1,400-point k-mesh for the density of states): 37 s on 16 vCPUs (Intel Xeon)."]}}